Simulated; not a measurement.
{"formula": "CaHfF6", "space_group": "Cmme", "property": "Bader charges", "method": {"name": "r²SCAN, with Bader's analysis of the density", "program": "our DFT code", "known_error": "In our tests on over 100 crystals, our DFT code's and VASP's mean charges of an element differed by 0.01 e in the median, and by about 0.3 e at most, in perchlorates, where our DFT code's match a calculation with all the electrons."}, "notes": ["A Bader charge is not an oxidation state: in a salt it's usually smaller, and in an alloy it also counts how the atoms share the space.", "Our own script averages the atoms' charges, and gives any maximum of the density on a bond between two like atoms of a non-metal or metalloid to those atoms.", "The values leave out spin–orbit coupling.", "The remaining notes are on the crystal's structure and ground state.", "The gap of a halide in r²SCAN is typically 25 to 35% too narrow, by our tests."], "structure": {"cell": {"a": 7.453, "b": 10.535, "c": 5.16}, "sites": [["Ca", "4g", 0, 0.25, 0.469], ["Hf", "4a", 0.25, 0, 0], ["F", "8m", 0, 0.0834, 0.1585], ["F", "16o", 0.1822, 0.1288, 0.7301]], "relaxed_in": "r²SCAN", "starting_structure": "a calculated one from the Open Quantum Materials Database"}, "values": {"mean_charges_e": {"Ca": 1.74, "Hf": 2.93, "F": -0.78}, "mean_basin_volumes_Å3": {"Ca": 12.0, "Hf": 9.1, "F": 13.4}}, "ground_state": {"method": "r²SCAN", "program": "our DFT code", "energy_above_hull_meV_per_atom": 13, "magnetic_order": "none"}, "notes_on_the_results": {"notes": ["The remaining notes are on the crystal's structure and ground state.", "Another structure of this formula, one from our own calculations in space group P4_2/m, lies 7 meV per atom below the crystal."]}, "run_times": {"this_property": ["Our DFT code, r²SCAN single point with Bader charges (16 atoms, 192 k-points): 19 s on 4 vCPUs (AMD EPYC)."]}}